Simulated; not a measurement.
{"formula": "NbFeSi", "space_group": "Cmcm", "property": "electric field gradients and quadrupole couplings", "method": {"name": "r²SCAN", "program": "dft", "known_error": "In our tests on 74 crystals, none a known magnet or with a U, 83 quadrupole couplings lay typically 10% from the measured ones, but small ones can be far off, and in four salts with nearly degenerate d orbitals Fe's Mössbauer splittings were mostly 1.6 to 3 times too large."}, "notes": ["The gradients are for atoms at rest. Vzz is the tensor's principal value of largest size. A coupling is the size of eQVzz/h, for the isotope's tabulated quadrupole moment Q (Stone, IAEA, INDC(NDS)-0833, 2021).", "The gradients are those of the magnetic state, whose order, uneven filling of the orbitals or slight distortion can give a site a gradient or an asymmetry that the structure's symmetry forbids. Where it makes a site's atoms differ, the largest is given. An NQR line leaves out the hyperfine field of that order, which would split it.", "The remaining notes are on the crystal's structure and ground state.", "r²SCAN puts the magnetic metals Cr, Fe and Co too low in energy beside many of their compounds, so one that has been made can seem unstable, most of all where that element is among its competing phases.", "r²SCAN can give a metal moments that are too large, or that the real one lacks, and can choose the wrong order."], "caution": "Some of these results are doubtful; see the notes after them.", "structure": {"cell": {"a": 3.631, "b": 9.199, "c": 5.003}, "sites": [["Nb", "4c", 0, 0.2971, 0.25], ["Fe", "4a", 0, 0, 0], ["Si", "4c", 0, 0.5949, 0.25]], "relaxed_in": "r²SCAN", "starting_structure": "a calculated one from the Materials Project"}, "values": {"sites": {"Nb": {"Vzz_1e21_V_per_m2": -2.34, "asymmetry": 1.0, "isotope": "93Nb", "quadrupole_coupling_size_MHz": 18.1, "highest_NQR_line_MHz": 2.76}, "Fe": {"Vzz_1e21_V_per_m2": -2.95, "asymmetry": 0.06}, "Si": {"Vzz_1e21_V_per_m2": -1.71, "asymmetry": 0.63}}}, "ground_state": {"method": "r²SCAN", "program": "dft", "energy_above_hull_meV_per_atom": 56, "magnetic_order": "antiferromagnetic"}, "notes_on_the_results": {"notes": ["By Löwdin's projections, Nb's d orbitals hold 4.45 electrons, and dxy + dx²−y² − (dxz + dyz)/2 − dz² is 0.00, with z along the axis of Vzz. These counts move charge from anions to cations, so they compare only between sites with like neighbours, and to about 0.03 electron. A positive imbalance makes Vzz more positive, but uneven p orbitals, which aren't counted, often outweigh it.", "At Fe and Si, a coarser mesh of k-points may change the gradient by up to a quarter, or by 0.04 × 10²¹ V/m² where it is small.", "Where the asymmetry is near 1, Vzz's sign and axis say little.", "The remaining notes are on the crystal's structure and ground state.", "The crystal lies 56 meV per atom above another structure of this formula, one from the Materials Project in space group Pnma."]}, "run_times": {"this_property": ["r²SCAN single point with electric field gradients, 2 runs (12 atoms, spin-polarised): 44 s (540 k-points) and 82 s (1,120 k-points) on 16 vCPUs (Intel Xeon).", "r²SCAN single point (12 atoms, 540 k-points, spin-polarised): 57 s on 16 vCPUs (Intel Xeon).", "Together these used 49 vCPU-minutes."]}}